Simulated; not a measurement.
{"formula": "Ag2PSe3", "space_group": "P2_12_12_1", "property": "point defect", "of": {"defect": "Sb on Se's site", "site": ["Se", "4a", 0.0831, 0.6753, 0.0367]}, "method": {"name": "HSE06 supercell at one k-point, with the atoms held where r²SCAN left them after a search in PBEsol, and corrected for its size", "program": "VASP 6.6.1, with our DFT code for the band gap and the permittivities, and pydefect 0.10.1 for the correction", "known_error": "Only two deep acceptors' levels were checked, which were 0.06 and 0.13 eV deeper than measured."}, "notes": ["Only the nearest neighbours are listed, so longer bonds may be left out.", "The remaining notes are on the crystal's structure and ground state.", "r²SCAN puts Cu's and Ag's filled d levels too high, so such a compound's gap is typically 0.6 to 1.1 eV too narrow, and can close."], "caution": "Some of these results are doubtful; see the notes after them.", "structure": {"cell": {"a": 6.583, "b": 11.653, "c": 14.475}, "sites": [["Ag", "4a", 0.0325, 0.1966, 0.1094], ["Ag", "4a", 0.081, 0.3834, 0.6256], ["Ag", "4a", 0.0884, 0.6391, 0.6122], ["Ag", "4a", 0.2279, 0.2883, 0.3715], ["P", "4a", 0.07, 0.0049, 0.4558], ["P", "4a", 0.1112, 0.9707, 0.2991], ["Se", "4a", 0.0831, 0.6753, 0.0367], ["Se", "4a", 0.1103, 0.363, 0.9859], ["Se", "4a", 0.1288, 0.9868, 0.0187], ["Se", "4a", 0.1937, 0.4725, 0.2616], ["Se", "4a", 0.2051, 0.8831, 0.745], ["Se", "4a", 0.2364, 0.1962, 0.7867]], "relaxed_in": "r²SCAN", "starting_structure": "a measured one from the Crystallography Open Database"}, "values": {"host_band_gap_eV": 1.87, "stable_charges": null, "transition_levels": null}, "ground_state": {"method": "r²SCAN", "program": "our DFT code", "energy_above_hull_meV_per_atom": 0, "magnetic_order": "none"}, "notes_on_the_results": {"notes": ["Charges from +1 to −1 were calculated, in a supercell of 96 atoms whose images lie 13.2 Å apart. There, at one mean-value k-point, away from Γ, VASP relaxed eleven defect structures with PBEsol, and then, with r²SCAN, the best at each charge that the defect held. A relaxation stops, often at its first step in the second functional, once it is predicted to gain under 4 meV more in the first or 8 meV in the second, and that gain is counted. One that runs out of steps may have up to 50 meV left. The size correction (after Kumagai and Oba) uses a static permittivity taken as 11.4 to 14.2 by axis. In our DFT code's perturbation theory with r²SCAN a polar vibration is too near zero in frequency to fix the permittivity, and that vibration is taken as real and very soft. Of three sites it is on the one that is lowest at a charge of −1, by 0.01 and 0.21 eV in PBEsol. Its other charges were started only there, and on another site its levels may differ. Of the six sites that Se has, only three were calculated.", "VASP then ran HSE06 on two of the defect's structures and on the perfect cell, with the atoms held. Those are the states that were stable in r²SCAN or might become so, and the hybrid hasn't tested any other charge. The valence-band top is the perfect cell's highest level, moved by r²SCAN's step from its k-point to the true top, and the gap of 1.9 eV is HSE06's by our DFT code.", "A charge of +1 isn't counted, since its last carriers are probably the band's own, which only so small a cell holds near the defect.", "As the Fermi level rises through the gap, the defect's charge seems to go from +1 to −1. (+1/−1) isn't settled: at a charge of 0, the search for a trapped hole found only one that is spread over many atoms, whose depth this method can't give. Whatever that state's energy, the charges +1 and −1 cross 0.46 eV above the valence-band top and 1.41 eV below the conduction-band bottom, so the acceptor level is at least that deep. The charge of +1 may not be stable at all, since the state at a charge of 0 may lie lower.", "Counting from the valence-band top, the study from r²SCAN's energies, in the same gap, has (+1/−1) unsettled at 0.25 eV. Not all of that study's levels are settled.", "At a charge of −1, it has 1 P at 2.53 Å and 4 Ag at 2.67 to 2.96 Å, where Se had 1 P at 2.23 Å and 3 Ag at 2.65 to 2.77 Å, and lies 0.3 Å off the site. At a charge of +1, it has 1 P at 2.55 Å and 4 Ag at 2.68 to 3.08 Å, where Se had 1 P at 2.23 Å and 3 Ag at 2.65 to 2.77 Å, and lies 0.3 Å off the site."]}, "run_times": {"this_property": ["Our DFT code, r²SCAN single point (48 atoms, 8 k-points): 75 s on 4 vCPUs (AMD EPYC).", "Our DFT code, HSE06 single point with band energies (48 atoms, 4 k-points, bands at 3 k-points): 8.9 min on 32 vCPUs (Intel Xeon).", "Our DFT code, r²SCAN single point with band energies (48 atoms, 30 k-points, bands at 4 k-points): 68 s on 16 vCPUs (AMD EPYC).", "Our DFT code, r²SCAN DFPT Γ-point phonons, permittivity and Born charges with their ground state (48 atoms, 24 k-points, further k-points of its own for the field's response): 25 min on 16 vCPUs (AMD EPYC).", "pydefect, finite-size charge corrections, 12 runs: 2 to 3 s each on 4 vCPUs (AMD EPYC), summing to 29 s.", "Its runs, timed or not, include those on the perfect crystal, and the semilocal search for the defect's structures."]}}